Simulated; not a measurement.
{"material": "amorphous SiO₂/largely crystalline HfO₂ with an oxide layer of 50% In and 50% Th", "family": "dipole layers between amorphous silica and largely crystalline hafnia", "design": {"dopant": "Th", "codopant": "In", "share": 50}, "added_cations_1e14_per_cm2": {"In": 3.63, "Th": 3.63}, "method": "Learned potentials made this structure. NEP89 quenched the two films, and PET-MAD relaxed them, and then, with every mass set to 25 u, melted the middle of the stack at 5000 K, held it at 3200 K for 4.5 ps, cooled it to 1400 K in 9 ps and then to 100 K, and relaxed it. r²SCAN at 500 eV (PAW, Γ point, dipole correction) then relaxed it for up to 12 steps, towards 0.12 eV/Å. Atoms tagged 0 stayed where the potentials put them, and those tagged 2 moved as one body. The undoped stacks' and crystalline oxides' values were calculated beforehand in the DFT code, with the same PAW files. A threshold shift is the vacuum step of a blank, which is the same stack with a layer of HfO₂, less this stack's.", "check_against_measurements": "This method missed its check: for six elements, differences between mean shifts were 0.32 V off, where 0.25 was allowed and predicting no change gives 0.44. That supports a large change's direction, and not its size. The other quantities are unchecked. No measured shift was compared for In. No measured shift was compared for Th.", "limits": "There is no silicon channel, gate metal or fixed charge, and the layer was put at the interface by hand. The potentials have no explicit long-range electrostatics. PET-MAD's energies favour large dipoles more than r²SCAN's do, so it probably exaggerates differences between layers. The slab's free faces can set its gap. The melt's height is fixed by an assumed volume for each oxide, which the added thickness mostly repeats.", "note": "This is one small glass. Its step scatters from glass to glass by 0.6 to 1.2 V, depending on the layer, so only the mean of many is a prediction. A state's shares are as the DFT code divides it among the atoms, and another division would give other shares.", "zero_of_the_shifts": "The blank only adds HfO₂ to HfO₂, which should shift nothing, yet its vacuum step lies 0.26 ± 0.05 V from that of the stack with no layer, for an unknown cause. So the zero of these shifts is unsure by about that much, and those from the blank were mostly more negative than the measured ones. This layer's mean shift is negative from the blank and positive from the stack with no layer, so the calculation doesn't show which way it moves a threshold.", "threshold_shift_of_all_cells_V": {"mean": -0.2, "standard_error": 0.065, "cells": 126, "mean_from_the_stack_with_no_layer": 0.063}, "r2SCAN": {"vacuum_step_hafnia_less_silica_eV": -1.812, "slab_gap_eV": 3.573, "highest_filled_state_shares": {"O": 0.95, "Si": 0.02, "Hf": 0.01, "Th": 0.01, "In": 0.01}, "lowest_empty_state_shares": {"O": 0.43, "Si": 0.0, "Hf": 0.28, "Th": 0.28, "In": 0.01}, "threshold_shift_V": -0.029, "largest_force_left_eV_per_angstrom": 0.093, "dopants": {"In": {"effective_coordination_number": 4.53, "oxygen_bond_angstrom": 2.093, "share_of_its_oxygens_on_Si": 0.35, "share_of_its_oxygens_on_Hf": 0.75}, "Th": {"effective_coordination_number": 6.08, "oxygen_bond_angstrom": 2.373, "share_of_its_oxygens_on_Si": 0.27, "share_of_its_oxygens_on_Hf": 0.73}}, "Si_O_Si_bridges": 40, "oxygens_on_one_Si": 16, "O_O_bonds": 0}, "structure_from_the_learned_potentials": {"cell_angstrom": [10.5, 10.5, 30.0], "elements": "O Si O Si O O Si Si O Si O Si O O O O Si O O O O Si Si O O O Si O O O O O Si O O O O Si O O O O Si O O Si Si Si O O O Si O O Si O O O O O O Si Si O O O O O Si Si Si Si O Hf O O Hf O O O Hf Hf O O O Hf O Hf O Hf O O Hf O O O O Hf O O O O O Hf Hf O O Hf Hf O O Hf Hf O Hf O O Hf O O O O O O O O Hf O Hf O Hf O O O O O O Hf O O O Hf Hf Hf Th Th O O In O O O O Th In O O O O Th O In O In O O", "tags": "0011100001111100010101111001100101010111011010111111001101100000000000111122222221121211112122221211111121212222222221211112222111221212111121111111111111111111111111", "positions_angstrom": [[10.264, 2.8, 5.676], [2.263, 7.018, 7.221], [4.143, 3.808, 10.871], [4.144, 0.036, 15.565], [1.619, 5.885, 10.98], [3.798, 2.827, 8.466], [10.419, 5.594, 7.716], [8.931, 3.667, 6.185], [3.517, 6.931, 6.218], [5.043, 8.087, 11.887], [4.508, 1.17, 10.324], [4.691, 2.73, 9.865], [7.343, 5.074, 12.619], [6.558, 7.409, 12.058], [2.628, 7.058, 8.801], [5.298, 7.05, 8.041], [6.586, 6.3, 8.634], [3.554, 9.048, 15.646], [7.691, 7.498, 8.699], [8.783, 6.509, 10.847], [1.378, 5.684, 7.037], [7.54, 2.149, 10.742], [9.918, 5.208, 15.116], [8.995, 2.384, 10.054], [0.218, 10.485, 11.531], [4.754, 1.205, 6.524], [3.985, 2.627, 6.861], [7.851, 2.614, 12.264], [8.762, 9.305, 13.227], [5.816, 10.239, 8.495], [1.142, 0.468, 6.306], [0.797, 6.085, 15.053], [9.658, 3.0, 8.746], [0.788, 1.393, 17.164], [2.437, 2.69, 6.313], [5.859, 8.996, 19.29], [10.167, 6.987, 8.493], [7.309, 6.115, 11.415], [0.919, 8.81, 13.393], [2.52, 3.413, 15.972], [7.506, 3.908, 5.399], [1.676, 8.507, 10.725], [5.664, 0.056, 10.075], [3.308, 9.922, 7.616], [7.071, 0.584, 10.72], [5.055, 7.336, 6.454], [0.535, 9.536, 10.226], [9.059, 7.474, 9.555], [6.411, 5.708, 10.127], [8.608, 6.057, 15.625], [9.546, 8.905, 10.031], [3.265, 2.735, 14.66], [1.452, 8.335, 6.712], [1.031, 9.946, 8.713], [2.463, 7.143, 10.418], [10.31, 0.61, 14.197], [5.306, 8.948, 6.23], [6.351, 2.899, 9.885], [5.186, 9.207, 10.759], [5.923, 6.235, 5.589], [10.247, 4.506, 8.898], [1.723, 9.815, 7.291], [6.281, 4.722, 6.16], [6.855, 5.044, 7.649], [4.933, 3.802, 6.232], [8.547, 2.899, 7.568], [9.44, 5.187, 6.495], [0.447, 2.175, 8.161], [0.943, 2.064, 6.592], [4.836, 10.209, 7.189], [10.305, 9.924, 13.058], [8.048, 3.801, 13.369], [0.962, 7.962, 20.292], [9.922, 0.391, 16.098], [0.621, 6.397, 24.538], [0.615, 8.839, 24.6], [9.37, 2.451, 24.177], [2.366, 6.446, 22.579], [4.116, 6.396, 24.536], [2.367, 1.199, 22.595], [2.366, 7.692, 24.168], [1.885, 5.17, 16.85], [1.012, 6.398, 18.287], [9.367, 9.171, 22.786], [8.962, 4.993, 18.68], [5.869, 2.451, 24.177], [4.232, 0.526, 17.126], [0.293, 8.303, 18.25], [7.439, 3.346, 14.756], [2.269, 6.264, 20.108], [5.864, 6.45, 22.578], [7.585, 0.15, 20.976], [0.62, 5.034, 23.061], [2.367, 3.917, 22.78], [7.618, 8.839, 24.601], [0.618, 3.596, 24.596], [4.187, 10.337, 20.997], [9.367, 7.695, 24.17], [8.702, 1.9, 16.804], [9.564, 4.376, 13.753], [6.568, 4.33, 17.537], [4.344, 3.054, 17.832], [10.059, 2.386, 19.931], [9.154, 6.2, 20.356], [4.117, 10.286, 23.077], [0.749, 0.031, 20.993], [9.37, 6.447, 22.582], [2.697, 1.866, 17.486], [7.619, 10.287, 23.08], [5.869, 3.922, 22.782], [7.619, 1.154, 24.554], [2.368, 2.449, 24.178], [0.617, 10.286, 23.078], [9.371, 3.917, 22.778], [7.621, 5.033, 23.059], [0.621, 1.152, 24.554], [4.116, 8.837, 24.598], [9.441, 0.596, 20.389], [4.119, 1.151, 24.553], [0.393, 9.0, 16.39], [3.666, 4.788, 20.782], [6.756, 0.876, 18.46], [6.414, 7.622, 16.631], [5.869, 9.175, 22.79], [7.621, 3.596, 24.592], [5.868, 1.203, 22.595], [5.867, 7.693, 24.168], [5.986, 6.319, 19.022], [7.656, 6.022, 17.397], [7.99, 7.861, 20.721], [4.117, 5.033, 23.061], [2.366, 9.172, 22.786], [3.702, 7.739, 20.268], [9.368, 1.198, 22.596], [0.646, 5.104, 20.896], [7.616, 6.399, 24.532], [2.322, 9.056, 18.349], [5.826, 0.845, 20.234], [5.508, 2.755, 20.223], [2.6, 1.143, 19.419], [4.117, 3.594, 24.594], [5.067, 4.34, 19.1], [2.468, 9.534, 20.261], [6.134, 7.44, 20.649], [1.787, 2.788, 20.599], [4.288, 7.815, 17.648], [2.443, 3.193, 13.379], [5.689, 0.133, 15.053], [1.757, 8.04, 15.01], [3.45, 5.685, 18.395], [9.577, 10.017, 18.721], [3.024, 1.101, 14.975], [2.995, 6.673, 16.11], [6.375, 2.293, 16.389], [9.872, 3.161, 17.968], [1.676, 3.599, 18.523], [8.16, 9.775, 16.118], [3.868, 7.103, 11.313], [4.948, 8.635, 13.379], [7.005, 8.772, 14.413], [7.575, 5.289, 20.994], [2.568, 4.426, 11.873], [4.823, 2.963, 14.83], [7.548, 9.399, 18.09], [8.843, 7.5, 18.344], [10.471, 4.306, 16.372]]}, "structure_after_r2SCAN": {"cell_angstrom": [10.5, 10.5, 30.0], "elements": "O Si O Si O O Si Si O Si O Si O O O O Si O O O O Si Si O O O Si O O O O O Si O O O O Si O O O O Si O O Si Si Si O O O Si O O Si O O O O O O Si Si O O O O O Si Si Si Si O Hf O O Hf O O O Hf Hf O O O Hf O Hf O Hf O O Hf O O O O Hf O O O O O Hf Hf O O Hf Hf O O Hf Hf O Hf O O Hf O O O O O O O O Hf O Hf O Hf O O O O O O Hf O O O Hf Hf Hf Th Th O O In O O O O Th In O O O O Th O In O In O O", "tags": "0011100001111100010101111001100101010111011010111111001101100000000000111122222221121211112122221211111121212222222221211112222111221212111121111111111111111111111111", "positions_angstrom": [[10.264, 2.8, 5.676], [2.263, 7.018, 7.221], [4.12, 3.798, 10.871], [3.909, 0.096, 15.43], [1.492, 5.936, 10.928], [3.798, 2.827, 8.466], [10.419, 5.594, 7.716], [8.931, 3.667, 6.185], [3.517, 6.931, 6.218], [4.938, 8.069, 11.837], [4.494, 1.166, 10.326], [4.684, 2.723, 9.862], [7.193, 5.053, 12.549], [6.454, 7.409, 12.034], [2.628, 7.058, 8.801], [5.298, 7.05, 8.041], [6.586, 6.3, 8.634], [3.297, 9.118, 15.492], [7.691, 7.498, 8.699], [8.727, 6.529, 10.867], [1.378, 5.684, 7.037], [7.519, 2.124, 10.714], [9.701, 5.283, 14.995], [8.982, 2.391, 10.051], [0.142, 10.58, 11.452], [4.754, 1.205, 6.524], [3.985, 2.627, 6.861], [7.778, 2.58, 12.244], [8.542, 9.461, 13.069], [5.816, 10.239, 8.495], [1.142, 0.468, 6.306], [0.568, 6.167, 14.94], [9.658, 3.0, 8.746], [0.536, 1.479, 17.033], [2.437, 2.69, 6.313], [5.527, 9.09, 19.106], [10.167, 6.987, 8.493], [7.238, 6.134, 11.394], [0.624, 8.82, 13.263], [2.264, 3.481, 15.783], [7.506, 3.908, 5.399], [1.67, 8.559, 10.729], [5.637, 0.043, 10.067], [3.308, 9.922, 7.616], [7.054, 0.561, 10.69], [5.055, 7.336, 6.454], [0.51, 9.568, 10.215], [9.054, 7.469, 9.561], [6.364, 5.706, 10.107], [8.375, 6.125, 15.477], [9.54, 8.899, 10.029], [3.024, 2.783, 14.493], [1.452, 8.335, 6.712], [1.031, 9.946, 8.713], [2.393, 7.169, 10.396], [10.142, 0.691, 14.092], [5.306, 8.948, 6.23], [6.337, 2.889, 9.866], [5.122, 9.189, 10.72], [5.923, 6.235, 5.589], [10.247, 4.506, 8.898], [1.723, 9.815, 7.291], [6.281, 4.722, 6.16], [6.855, 5.044, 7.649], [4.933, 3.802, 6.232], [8.547, 2.899, 7.568], [9.44, 5.187, 6.495], [0.447, 2.175, 8.161], [0.943, 2.064, 6.592], [4.836, 10.209, 7.189], [10.099, 10.017, 12.941], [7.908, 3.804, 13.305], [0.66, 8.048, 20.114], [9.692, 0.461, 15.974], [0.287, 6.507, 24.354], [0.282, 8.949, 24.416], [9.036, 2.561, 23.993], [2.032, 6.556, 22.395], [3.782, 6.506, 24.352], [2.033, 1.309, 22.411], [2.032, 7.802, 23.984], [1.664, 5.236, 16.686], [0.76, 6.486, 18.098], [9.033, 9.281, 22.602], [8.673, 5.08, 18.521], [5.535, 2.561, 23.993], [3.976, 0.555, 17.005], [0.02, 8.365, 18.078], [7.254, 3.407, 14.684], [1.974, 6.346, 19.93], [5.53, 6.56, 22.395], [7.261, 0.253, 20.804], [0.286, 5.144, 22.877], [2.033, 4.027, 22.596], [7.284, 8.949, 24.418], [0.284, 3.706, 24.412], [3.876, 10.425, 20.827], [9.033, 7.805, 23.986], [8.445, 1.957, 16.67], [9.41, 4.406, 13.657], [6.288, 4.408, 17.379], [4.066, 3.133, 17.667], [9.752, 2.464, 19.753], [8.83, 6.308, 20.185], [3.784, 10.395, 22.894], [0.423, 0.13, 20.808], [9.036, 6.557, 22.399], [2.457, 1.924, 17.3], [7.285, 10.397, 22.896], [5.535, 4.031, 22.598], [7.285, 1.264, 24.37], [2.034, 2.559, 23.994], [0.284, 10.396, 22.894], [9.037, 4.027, 22.594], [7.287, 5.143, 22.875], [0.287, 1.262, 24.37], [3.782, 8.947, 24.414], [9.118, 0.683, 20.196], [3.785, 1.261, 24.369], [0.156, 9.07, 16.23], [3.369, 4.87, 20.616], [6.51, 0.94, 18.298], [6.181, 7.724, 16.48], [5.535, 9.285, 22.606], [7.287, 3.706, 24.408], [5.534, 1.313, 22.411], [5.533, 7.803, 23.984], [5.696, 6.421, 18.838], [7.381, 6.086, 17.231], [7.652, 7.972, 20.536], [3.783, 5.143, 22.877], [2.033, 9.282, 22.603], [3.402, 7.82, 20.12], [9.034, 1.308, 22.413], [0.328, 5.209, 20.719], [7.282, 6.508, 24.348], [2.047, 9.132, 18.189], [5.513, 0.926, 20.036], [5.271, 2.842, 20.025], [2.341, 1.232, 19.251], [3.783, 3.704, 24.41], [4.798, 4.425, 18.918], [2.162, 9.625, 20.09], [5.798, 7.535, 20.472], [1.484, 2.878, 20.405], [4.02, 7.902, 17.472], [2.211, 3.173, 13.185], [5.451, 0.202, 14.94], [1.53, 8.091, 14.85], [3.183, 5.772, 18.23], [9.31, 10.089, 18.544], [2.776, 1.16, 14.872], [2.799, 6.721, 15.919], [6.133, 2.34, 16.255], [9.586, 3.246, 17.809], [1.422, 3.688, 18.352], [7.933, 9.862, 15.993], [3.792, 7.062, 11.277], [4.778, 8.628, 13.314], [6.831, 8.842, 14.311], [7.239, 5.403, 20.809], [2.441, 4.408, 11.693], [4.579, 3.006, 14.684], [7.272, 9.449, 17.947], [8.562, 7.564, 18.201], [10.24, 4.384, 16.248]]}, "run_times": ["melt and quench of 2 cells with the learned potential PET-MAD, 64 runs (166 atoms): 2,127 to 7,478 s each on 4 vCPUs (AMD EPYC, Intel Xeon).", "r²SCAN relaxation, 128 runs (166 atoms): 109 to 1,569 s each on 16 vCPUs (AMD EPYC, Intel Xeon).", "HSE06 single point, 4 runs (166 atoms): 486 to 1,029 s each on 16 vCPUs (AMD EPYC, Intel Xeon)."]}